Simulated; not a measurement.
{"material": "amorphous Sb₅₀Te₅₀", "family": "selector and phase-change alloys", "design": {"base": "Te", "second": "Sb", "second_percent": 50, "third": null, "third_percent": 0, "fourth": null, "fourth_percent": 0}, "nominal_atomic_percent": {"Sb": 50.0, "Te": 50.0}, "method": "One cell of this glass, which learned potentials quenched from the melt and DFT then relaxed. One cell's values scatter about the glass's. The melts were cooled under a load, which was chosen to bring six trial glasses near their measured densities. So fast a quench leaves more disorder than a real glass has, and the composition may really crystallise or unmix. The cells were relaxed in r²SCAN+rVV10 at one k-point, without spin, first by VASP and then more tightly by our DFT code, which moved this cell's atoms by up to 0.10 Å. The density, the neighbours, the spectrum and HSE06's levels are our DFT code's, of the cells as it left them. The moduli, the formation energy and any dielectric constant are VASP's, of the cells as VASP had left them. A cell counts as relaxed if no force is over 0.15 eV/Å. A learned potential proposes how the ions follow a strain or a field, and directions in which it slides are pinned. That can leave one cell's modulus a fifth too high. The moduli are Voigt's averages, an upper bound. Neighbours are counted within 0.4 Å of the sum of their covalent radii but not across four-membered rings, and their means are over the atoms. The mean bond length averages each kind of bond's median. The formation energy is from the elements' crystals and molecules, whose runs had their own cutoff and k-meshes, with no correction. The electrons' responses are plain r²SCAN's. The spectrum is our DFT code's, of independent electrons on a 2×2×2 mesh, with the empty bands raised by HSE06's shift. Tauc's line is fitted where α is 100,000 to 400,000 per cm. The index is at 1550 nm, from that spectrum alone. The index leaves out the defects' absorption, below the Tauc gap or under 0.25 eV in r²SCAN. A nearly gapless cell's index can be a fifth from the others'. In plain r²SCAN this cell's gap is 0.69 eV at Γ, but 0.41 eV on the spectrum's mesh, so a gap at Γ overstates its band gap.", "check_against_measurements": {"summary": "Against measurements on chalcogenide films and glasses, this method's mean error, and its root-mean-square error in a change, were: density 3% low and 4% (32 cases, and 1 with no value); Young's modulus 14% low and 20% (32 cases); index 7% high and 11% (18 cases); dielectric constant κ 4% high and 24% (8 cases, and 2 with no value); Tauc gap 22% low and 29% (27 cases). Over amorphous materials of all sorts, they were 1% high and 2% for 50 bond lengths, and 1% high and 13% for 53 coordination numbers. Between like materials the Tauc gap did no better than predicting no change. There were too few cases to judge dielectric constant κ. No formation energy or thermal conductivity was compared. The check didn't have our DFT code's relaxation, spectra and levels, so the errors with those are untested.", "properties": {"density": {"bar": "met", "least_change_taken_as_resolved": "10%"}, "Young's modulus": {"bar": "missed, with an error in a change of 20%, against a bar of 13% and 44% for predicting no change", "least_change_taken_as_resolved": "22%"}, "refractive index": {"bar": "missed, with an error in a change of 11%, against a bar of 3.5% and 22% for predicting no change", "least_change_taken_as_resolved": "13%"}, "mean bond length": {"bar": "missed, with an error in a change of 2.7% among films, against a bar of 2% and 22% for predicting no change", "least_change_taken_as_resolved": "4%"}, "mean coordination number": {"bar": "missed, with an error in a change of 13% (15% among films), against a bar of 10% and 69% for predicting no change", "least_change_taken_as_resolved": "17%"}}, "failed": {"Tauc gap, between like materials": "an error in a change of 29%, against a bar of 9% and 24% for predicting no change"}}, "atoms_in_the_cell": {"Sb": 50, "Te": 50}, "density_g_per_cm3": 5.888, "youngs_modulus_gpa": null, "mean_coordination": 2.64, "mean_bond_length_angstrom": 2.884, "formation_energy_ev_per_atom": 0.028, "refractive_index": 5.124, "tauc_gap_ev": 0.586, "bulk_modulus_gpa": null, "shear_modulus_gpa": null, "hse06_gap_between_levels_at_gamma_ev": 0.911, "failures": ["It gave no response to a field. The electrons didn't reach self-consistency."], "structure_from_the_learned_potential": {"cubic_cell_side_angstrom": 14.995, "positions_angstrom": {"Sb": [[12.926, 11.781, 6.518], [5.993, 13.036, 3.761], [5.042, 4.058, 13.344], [6.451, 2.393, 3.265], [9.412, 13.463, 8.432], [13.86, 1.982, 10.446], [6.413, 8.801, 3.107], [2.513, 6.623, 11.867], [6.387, 11.405, 6.142], [0.992, 9.359, 14.523], [5.549, 6.15, 6.601], [7.304, 10.963, 10.498], [9.564, 8.796, 6.235], [14.787, 4.664, 14.078], [11.136, 1.958, 2.455], [3.236, 13.055, 4.527], [14.292, 9.538, 3.498], [4.763, 9.505, 9.947], [6.222, 14.064, 7.502], [0.246, 4.571, 11.176], [12.783, 6.974, 7.498], [13.381, 4.289, 4.83], [3.441, 10.838, 13.425], [1.742, 6.206, 6.674], [12.33, 14.849, 13.454], [4.08, 13.038, 9.368], [9.276, 1.98, 0.253], [0.011, 13.02, 2.014], [0.418, 10.462, 6.062], [10.075, 5.765, 3.059], [7.352, 3.963, 7.578], [0.39, 8.618, 11.756], [4.075, 0.401, 11.554], [11.946, 10.503, 0.195], [7.817, 10.898, 0.149], [8.573, 2.744, 5.16], [11.122, 3.782, 9.334], [2.367, 4.737, 3.056], [12.428, 6.995, 13.228], [9.713, 7.736, 0.901], [2.794, 2.961, 11.872], [3.034, 3.145, 8.97], [11.931, 14.844, 8.887], [9.1, 3.462, 11.407], [8.989, 7.177, 9.995], [0.037, 1.175, 6.432], [8.442, 8.881, 12.267], [3.836, 2.944, 0.737], [8.976, 14.111, 12.613], [4.759, 0.162, 0.456]], "Te": [[11.431, 9.378, 8.292], [13.917, 12.781, 8.906], [2.047, 10.867, 10.944], [6.502, 12.634, 12.689], [7.174, 8.483, 8.239], [5.336, 11.462, 1.44], [7.862, 0.216, 1.978], [9.4, 11.696, 5.969], [14.257, 11.795, 14.091], [1.748, 10.785, 2.455], [4.836, 8.298, 12.602], [12.722, 6.061, 10.332], [13.23, 0.621, 1.051], [1.231, 2.273, 14.804], [0.123, 2.289, 3.817], [14.732, 14.731, 11.918], [13.232, 7.996, 0.857], [11.792, 7.805, 4.561], [0.141, 6.369, 4.039], [3.752, 4.051, 5.428], [3.575, 6.071, 9.045], [7.011, 5.236, 10.512], [8.684, 0.005, 5.748], [10.626, 12.514, 11.024], [2.048, 0.023, 9.329], [3.509, 11.247, 7.269], [2.035, 6.309, 14.819], [12.378, 4.444, 1.845], [12.477, 11.672, 2.882], [3.502, 8.413, 5.365], [7.397, 6.434, 4.439], [8.987, 10.173, 2.777], [12.072, 2.572, 12.592], [0.313, 8.357, 8.09], [6.856, 7.614, 0.595], [2.745, 14.076, 13.705], [9.967, 5.687, 13.786], [9.775, 13.061, 0.152], [11.311, 9.455, 12.208], [7.814, 4.134, 1.351], [10.085, 5.359, 7.219], [5.626, 2.057, 8.961], [3.505, 7.398, 2.777], [2.514, 14.923, 2.452], [14.73, 4.085, 7.534], [9.005, 1.522, 9.296], [6.445, 1.605, 13.153], [14.976, 13.457, 5.025], [4.363, 0.361, 5.802], [12.204, 1.042, 6.309]]}}, "structure_relaxed_by_dft": {"cubic_cell_side_angstrom": 15.206, "positions_angstrom": {"Sb": [[13.089, 11.515, 6.89], [6.241, 13.165, 3.659], [4.795, 4.2, 13.651], [6.489, 1.941, 3.267], [10.138, 13.633, 8.674], [14.082, 2.167, 10.772], [6.363, 8.874, 2.813], [2.178, 7.308, 11.85], [6.719, 11.323, 5.832], [0.991, 10.072, 14.544], [5.69, 5.974, 6.835], [7.526, 11.096, 10.484], [9.707, 8.542, 6.272], [15.099, 4.829, 14.288], [11.275, 2.17, 2.344], [3.53, 13.225, 4.677], [14.741, 9.723, 3.531], [4.836, 9.946, 10.064], [6.929, 13.824, 7.362], [0.414, 4.576, 11.447], [13.049, 6.794, 7.76], [13.321, 4.502, 4.454], [3.443, 11.546, 13.652], [1.885, 6.153, 7.022], [12.34, 0.034, 13.645], [3.992, 13.869, 8.992], [9.33, 2.138, 0.239], [0.117, 13.382, 2.551], [0.487, 10.557, 6.181], [9.919, 5.904, 3.04], [7.459, 3.704, 7.788], [0.044, 9.283, 11.966], [4.055, 0.369, 11.98], [12.131, 10.716, 0.389], [7.885, 11.216, 15.001], [8.473, 2.55, 5.265], [11.065, 3.634, 9.539], [2.302, 4.937, 3.257], [13.169, 7.566, 13.242], [9.481, 7.568, 0.646], [2.79, 2.979, 11.964], [3.158, 2.956, 9.097], [12.638, 14.981, 9.05], [9.131, 3.603, 11.792], [9.009, 7.225, 10.143], [0.347, 1.629, 6.417], [8.546, 9.023, 12.367], [3.608, 3.045, 0.823], [8.988, 14.656, 12.502], [4.611, 0.303, 0.776]], "Te": [[11.67, 9.27, 8.357], [14.206, 12.611, 9.19], [2.696, 11.848, 10.923], [6.624, 13.027, 12.446], [7.209, 8.472, 8.356], [5.485, 11.851, 1.267], [8.212, 0.064, 1.885], [9.541, 11.292, 5.554], [14.322, 12.192, 14.43], [1.844, 11.138, 2.502], [4.592, 8.732, 12.696], [12.695, 5.827, 10.439], [13.112, 0.403, 1.17], [1.029, 2.363, 15.162], [15.157, 2.478, 3.722], [14.827, 15.094, 12.277], [13.535, 8.219, 0.758], [11.714, 7.839, 4.302], [0.126, 6.483, 4.379], [3.905, 3.979, 5.366], [3.928, 5.962, 9.135], [7.076, 5.298, 10.796], [9.062, 15.074, 5.89], [10.768, 12.813, 11.372], [1.643, 0.306, 9.399], [3.703, 11.542, 7.45], [2.27, 6.403, 14.568], [12.524, 4.676, 1.703], [12.811, 11.762, 3.053], [3.574, 8.454, 5.716], [7.541, 6.809, 4.422], [9.08, 10.008, 2.234], [12.22, 2.767, 12.905], [0.352, 8.097, 8.469], [6.666, 7.447, 0.415], [2.601, 14.419, 14.225], [10.069, 5.573, 13.596], [9.902, 13.148, 15.158], [11.405, 9.697, 12.444], [7.543, 3.93, 1.492], [10.148, 5.199, 7.372], [5.707, 1.787, 9.305], [3.455, 7.658, 3.056], [2.614, 0.125, 2.93], [15.06, 4.025, 7.81], [8.959, 0.742, 9.798], [6.201, 1.619, 13.39], [0.122, 13.376, 5.454], [4.739, 0.104, 6.302], [12.818, 0.925, 6.471]]}}, "structure_as_vasp_had_left_it": {"cubic_cell_side_angstrom": 15.207, "positions_angstrom": {"Sb": [[13.132, 11.592, 6.882], [6.218, 13.174, 3.642], [4.837, 4.217, 13.665], [6.47, 1.975, 3.288], [10.062, 13.644, 8.707], [14.09, 2.149, 10.737], [6.376, 8.836, 2.833], [2.19, 7.291, 11.854], [6.732, 11.34, 5.817], [1.002, 10.059, 14.537], [5.682, 6.024, 6.828], [7.538, 11.106, 10.506], [9.701, 8.626, 6.275], [15.091, 4.819, 14.256], [11.286, 2.142, 2.369], [3.496, 13.189, 4.644], [14.672, 9.681, 3.582], [4.854, 9.934, 10.071], [6.869, 13.838, 7.366], [0.427, 4.578, 11.404], [12.974, 6.822, 7.712], [13.361, 4.438, 4.471], [3.456, 11.567, 13.639], [1.852, 6.158, 6.97], [12.295, 0.061, 13.639], [3.981, 13.845, 8.988], [9.34, 2.123, 0.255], [0.082, 13.336, 2.512], [0.499, 10.531, 6.218], [9.963, 5.874, 3.079], [7.447, 3.756, 7.816], [0.048, 9.273, 11.947], [4.095, 0.402, 11.926], [12.13, 10.702, 0.388], [7.904, 11.189, 15.027], [8.458, 2.577, 5.293], [11.082, 3.655, 9.55], [2.344, 4.887, 3.222], [13.183, 7.549, 13.247], [9.532, 7.564, 0.69], [2.829, 3.01, 11.961], [3.138, 3.005, 9.081], [12.573, 15.001, 9.075], [9.144, 3.625, 11.808], [9.027, 7.228, 10.151], [0.298, 1.571, 6.447], [8.561, 9.02, 12.384], [3.637, 3.011, 0.816], [8.99, 14.651, 12.558], [4.635, 0.261, 0.725]], "Te": [[11.64, 9.307, 8.365], [14.198, 12.662, 9.219], [2.683, 11.831, 10.906], [6.625, 13.002, 12.501], [7.225, 8.493, 8.362], [5.482, 11.799, 1.272], [8.195, 0.07, 1.921], [9.564, 11.391, 5.574], [14.332, 12.189, 14.443], [1.8, 11.071, 2.517], [4.614, 8.719, 12.696], [12.741, 5.842, 10.425], [13.135, 0.402, 1.154], [1.023, 2.367, 15.188], [15.191, 2.406, 3.729], [14.793, 15.083, 12.281], [13.581, 8.221, 0.767], [11.761, 7.828, 4.385], [0.144, 6.449, 4.302], [3.929, 3.986, 5.374], [3.891, 6.004, 9.124], [7.068, 5.313, 10.805], [9.034, 15.097, 5.928], [10.769, 12.811, 11.397], [1.656, 0.339, 9.471], [3.723, 11.522, 7.434], [2.27, 6.393, 14.579], [12.538, 4.645, 1.707], [12.778, 11.763, 3.067], [3.552, 8.451, 5.66], [7.541, 6.741, 4.427], [9.094, 9.996, 2.287], [12.233, 2.798, 12.885], [0.326, 8.145, 8.39], [6.714, 7.444, 0.409], [2.613, 14.425, 14.159], [10.086, 5.624, 13.594], [9.912, 13.141, 0.006], [11.426, 9.698, 12.448], [7.591, 3.951, 1.522], [10.172, 5.224, 7.366], [5.693, 1.809, 9.244], [3.469, 7.618, 3.001], [2.61, 0.076, 2.863], [14.993, 4.034, 7.74], [8.928, 0.77, 9.866], [6.25, 1.64, 13.38], [0.124, 13.396, 5.427], [4.688, 0.1, 6.253], [12.75, 0.917, 6.475]]}}, "notes_on_the_results": {"why_null": "Values of youngs_modulus_gpa, bulk_modulus_gpa and shear_modulus_gpa that aren't known to be sound are left out."}, "run_times": ["melt and quench on a learned NEP in LAMMPS, and an anneal on PET-MAD-S 1.6, 6 runs (100 atoms): 1,160 to 1,489 s each on 4 vCPUs (AMD EPYC).", "r²SCAN+rVV10 relaxation in our DFT code, 5 runs (100 atoms): 143 to 884 s each on 8 vCPUs (AMD EPYC, Intel Xeon).", "r²SCAN optical spectrum and HSE06 levels in our DFT code, 5 runs (100 atoms): 145 to 417 s each on 16 vCPUs (AMD EPYC, Intel Xeon)."]}